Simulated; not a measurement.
{"formula": "YSnSe", "space_group": "I4/mmm", "property": "relaxed structure and formation energy", "method": {"name": "r²SCAN+rVV10", "program": "dft"}, "notes": ["A learned potential took the relaxation's first steps, and DFT finished it. No distortion of lower symmetry was looked for, except any that an order of spins or orbitals brings, so the crystal may be unstable against one.", "The values with spin–orbit coupling rest on a further run, with no atom moved. All the others leave it out.", "The hull is built from a list of measured and predicted phases of these elements, in the same method. Most of those were relaxed by a learned potential and then loosely by DFT, which in a few left the potential's cell as it was.", "In our tests the cohesive energies of 22 transition metals missed by 0.4 eV per atom on average, and a compound carries its elements' errors in proportion.", "The states at the Fermi level are averaged over about 0.1 eV.", "The formation energy is relative to hcp Y (ferromagnetic in r²SCAN+rVV10, unlike the real metal; the moments lower that metal by about 40 meV per Y atom), grey Sn and trigonal Se.", "Our list of phases has no other structure of this formula, so none was compared."], "values": {"formation_energy_eV_per_atom": -1.411, "energy_above_hull_meV_per_atom": 40, "cohesive_energy_eV_per_atom": 4.92, "band_gap_eV": 0.0, "states_at_fermi_level_per_eV_per_atom": 0.38, "unenhanced_sommerfeld_coefficient_mJ_per_K2_per_mol_of_atoms": 0.9, "density_g_per_cm3": 6.32, "volume_Å3_per_atom": 25.08, "magnetic_order": "none", "formation_energy_with_spin_orbit_eV_per_atom": -1.412, "band_gap_with_spin_orbit_eV": 0.0, "states_at_fermi_level_with_spin_orbit_per_eV_per_atom": 0.38, "dimensions_of_bonding": 3, "is_polar": false, "nearest_neighbours_Å": {"Sn–Sn": 2.86, "Y–Se": 2.94}, "neighbours": {"Y": "5 Se at 2.94 Å and 4 Sn at 3.44 Å", "Sn": "4 Sn at 2.86 Å and 4 Y at 3.44 Å", "Se": "5 Y at 2.94 Å [SeY₅ square pyramid]"}, "lowest_mixture_of_other_formulas": [{"formula": "Y2Se3", "space_group": "Fddd", "share_of_atoms": 0.556, "formation_energy_eV_per_atom": -2.192, "structure_is_from": "the Materials Project"}, {"formula": "YSn3", "space_group": "Cmcm", "share_of_atoms": 0.444, "formation_energy_eV_per_atom": -0.525, "structure_is_by_analogy": true}], "energy_above_that_mixture_meV_per_atom": 40}, "structure": {"cell": {"a": 4.049, "c": 18.355}, "sites": [["Y", "4e", 0, 0, 0.1515], ["Sn", "4c", 0, 0.5, 0], ["Se", "4e", 0, 0, 0.3116]], "relaxed_in": "r²SCAN+rVV10", "before_relaxation": {"source": "a calculated one from the Alexandria database", "space_group": "I4/mmm", "cell": {"a": 4.087, "c": 18.463}, "sites": [["Y", "4e", 0, 0, 0.1519], ["Sn", "4c", 0, 0.5, 0], ["Se", "4e", 0, 0, 0.3117]]}}, "notes_on_the_results": {"notes": ["Through its 5 Se, Y shares edges with 8 Y, and corners with 4 Y (Y–Se–Y 153°). That count leaves out Sn.", "No lower state came from starting with parallel spins."], "on_the_method": {"known_error": "On compounds with a large volume per atom in our tests, it missed measured formation enthalpies by 0.06 eV per atom and volumes by 1.7% on average. Its competing phases and elements may have used any of our builds. Put on one zero, their energies agreed within 0.13 meV per atom in nine of ten, but about one magnetic run in fifty ended in another state."}}, "run_times": {"relaxation_and_ground_state": ["The learned potential PET-MAD, first guess at the structure, which DFT may not use (6 atoms): 13 s on 4 vCPUs (AMD EPYC).", "r²SCAN+rVV10 single point, 5 runs (6 atoms): from 7 s (243 k-points, light settings) to 12 s (576 k-points) on 4 vCPUs (AMD EPYC), summing to 48 s.", "r²SCAN+rVV10 relaxation (6 atoms, 243 k-points, 6 steps): 17 s on 4 vCPUs (AMD EPYC).", "r²SCAN+rVV10 relaxation (6 atoms, 576 k-points, 4 steps): 10 s on 16 vCPUs (AMD EPYC).", "r²SCAN+rVV10 single point with band energies (6 atoms, 400 k-points, bands at 157 k-points): 7 s on 16 vCPUs (AMD EPYC).", "r²SCAN+rVV10 single point with density of states (6 atoms, 147 k-points, 1,176-point k-mesh for the density of states): 12 s on 4 vCPUs (AMD EPYC).", "r²SCAN+rVV10+SOC single point with density of states (6 atoms, 147 k-points, 1,176-point k-mesh for the density of states): 13 s on 16 vCPUs (AMD EPYC).", "Together these used 14 vCPU-minutes."]}}